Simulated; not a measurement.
{"formula": "MnPdRhS4", "space_group": "Imma", "property": "magnetic ground state among collinear orders", "method": {"name": "r²SCAN", "program": "dft", "known_error": "On metals of V to Ni other than oxides and halides in our tests, it told rightly whether a magnet has a net moment or is an antiferromagnet in 82 of 96, made strong magnets' net moments 14% too large on average, and gave moments to 13 of 22 that have no magnetic order. Its competing phases and elements may have used any of our builds. Put on one zero, their energies agreed within 0.13 meV per atom in nine of ten, but about one magnetic run in fifty ended in another state."}, "notes": ["The moments are spins alone, and a site's is that within a sphere whose radius is about 0.4 of its atom's shortest bond.", "A label such as S1 counts that element's sites, in the structure's order.", "Moments that are too large can reverse the polarisation's sign, as they do in iron.", "In our tests r²SCAN made most magnetic metals' net moments too large, a few by over half. A weak moment can be several times too large, and even a large one may not be real.", "Without a U, r²SCAN can turn an insulating sulfide or selenide with moments into a metal, as r²SCAN did GaV₄S₈ in our tests, though most such metals had no gap in HSE06 either."], "caution": "Some of these results are doubtful; see the notes after them.", "values": {"magnetic_order": "ferrimagnetic", "kind_of_order_is_decided_in_this_method": true, "net_moment_μB_per_formula_unit": 2.59, "magnetisation_T": 0.25, "site_moments_μB": {"Mn": 3.22, "Pd": -0.28, "Rh": -0.06, "S1": -0.11, "S2": -0.09}, "spin_polarisation_at_fermi_level_percent": -1, "list_of_orders": [{"order": "parallel spins on Mn with Pd opposed", "energy_meV_per_magnetic_atom": 0}, {"order": "spins opposed in none of the Mn–Mn pairs at 3.48 Å, all at 6.07 Å and none at 7.10 Å", "energy_meV_per_magnetic_atom": 4.5}, {"order": "spins opposed in none of the Mn–Mn pairs at 3.48 Å, half at 6.07 Å and all at 7.10 Å", "energy_meV_per_magnetic_atom": 6.6}, {"order": "spins opposed in half of the Mn–Mn pairs at 3.48 Å, half at 6.07 Å and none at 7.10 Å", "energy_meV_per_magnetic_atom": 8.8}, {"order": "spins opposed in all of the Mn–Mn pairs at 3.48 Å, none at 6.07 Å and none at 7.10 Å", "energy_meV_per_magnetic_atom": 29}]}, "structure": {"cell": {"a": 6.969, "b": 7.105, "c": 9.853}, "sites": [["Mn", "4c", 0.25, 0.25, 0.25], ["Pd", "4e", 0, 0.25, 0.6252], ["Rh", "4a", 0, 0, 0], ["S", "8h", 0, 0.0223, 0.2412], ["S", "8i", 0.2252, 0.25, 0.0101]], "relaxed_in": "r²SCAN", "starting_structure": "a calculated one from the Alexandria database"}, "ground_state": {"method": "r²SCAN", "program": "dft", "energy_above_hull_meV_per_atom": 57}, "notes_on_the_results": {"notes": ["By their coarse meshes of k-points, the list's energies can be several meV off.", "The polarisation is averaged over about 0.1 eV, and is negative since it favours the minority spin.", "This is the lowest state found from 11 collinear starts. The list's distances and energies, per Mn, are from rougher runs with fewer k-points, on the structure relaxed from parallel spins. With the full k-points, and relaxed only where that promised a gain, the best other state whose large spins aren't parallel lies 9.0 meV per Mn higher. The list leaves out further states, from +11.2 up."]}}